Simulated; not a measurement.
{"formula": "Cr2Pu3N6", "space_group": "I4/mmm", "property": "electric field gradients and quadrupole couplings", "method": {"name": "r²SCAN", "program": "dft", "known_error": "In our tests on 74 crystals, none a known magnet or with a U, 83 quadrupole couplings lay typically 10% from the measured ones, but small ones can be far off, and in four salts with nearly degenerate d orbitals Fe's Mössbauer splittings were mostly 1.6 to 3 times too large."}, "notes": ["The gradients are for atoms at rest. Vzz is the tensor's principal value of largest size. A coupling is the size of eQVzz/h, for the isotope's tabulated quadrupole moment Q (Stone, IAEA, INDC(NDS)-0833, 2021). A site's number counts its element's sites in the structure's order.", "Spin–orbit coupling is left out, which can move the gradients at and beside Pu. In our tests it moved some heavy elements' by next to nothing, and Bi's in Bi₂Se₃ by over half.", "The gradients are those of the magnetic state, whose order, uneven filling of the orbitals or slight distortion can give a site a gradient or an asymmetry that the structure's symmetry forbids. Where it makes a site's atoms differ, the largest is given. An NQR line leaves out the hyperfine field of that order, which would split it.", "The remaining notes are on the crystal's structure and ground state.", "A partly filled 5f shell has several states in r²SCAN, and a calculation can end in one that is up to 0.1 eV per atom above the lowest, with another gap and another ranking of the magnetic orders. In our tests, r²SCAN's volumes for metals with moments on plutonium ran from 6% too small to 10% too large.", "The ground state's moments on plutonium are the spins alone, without the orbital moments that spin–orbit coupling brings. The real moments on plutonium, and their order, may be quite different, and in many such metals they vanish.", "DFT can miss strong correlation in the 5f bands of plutonium, so the real states at the Fermi level may be quite different.", "r²SCAN can give a metal moments that are too large, or that the real one lacks, and can choose the wrong order."], "caution": "Some of these results are doubtful; see the notes after them.", "structure": {"cell": {"a": 3.804, "c": 18.563}, "sites": [["Cr", "4e", 0, 0, 0.3968], ["Pu", "2a", 0, 0, 0], ["Pu", "4e", 0, 0, 0.1783], ["N", "4e", 0, 0, 0.2979], ["N", "8g", 0, 0.5, 0.0841]], "relaxed_in": "r²SCAN", "starting_structure": "a calculated one from the Alexandria database"}, "values": {"sites": {"Cr": {"Vzz_1e21_V_per_m2": 6.1, "asymmetry": 0.0, "isotope": "53Cr", "quadrupole_coupling_size_MHz": 22.1, "highest_NQR_line_MHz": 11.1}, "Pu1": {"Vzz_1e21_V_per_m2": null}, "Pu2": {"Vzz_1e21_V_per_m2": null}, "N1": {"Vzz_1e21_V_per_m2": -2.65, "asymmetry": 0.0, "Vzz_axis": "along c (towards a neighbouring Cr)", "isotope": "14N", "quadrupole_coupling_size_MHz": 1.31, "highest_NQR_line_MHz": 0.983}, "N2": {"Vzz_1e21_V_per_m2": 0.95, "asymmetry": 0.4, "Vzz_axis": "along c", "isotope": "14N", "quadrupole_coupling_size_MHz": 0.47, "highest_NQR_line_MHz": 0.399}}}, "ground_state": {"method": "r²SCAN", "program": "dft", "energy_above_hull_meV_per_atom": 0, "magnetic_order": "antiferromagnetic"}, "notes_on_the_results": {"notes": ["In 10²¹ V/m², Vzz comes out as −10.3 (asymmetry 0.00) at Pu1 and −38.7 (asymmetry 0.00) at Pu2. That isn't given as a value, since the f shell may be partly filled, and this calculation can't be relied on for which of its orbitals are filled.", "By Löwdin's projections, N1's p orbital along the axis of Vzz holds 1.35 electrons, and the two across it 1.30 each on average; N2's p orbital along the axis of Vzz holds 1.35 electrons, and the two across it 1.36 each on average. These counts move charge from anions to cations, so they compare only between sites with like neighbours, and to about 0.03 electron. In our tests an imbalance of under 0.2 electron followed the gradient poorly.", "At Cr, a coarser mesh of k-points may change the gradient by up to a quarter, or by 0.04 × 10²¹ V/m² where it is small."]}, "run_times": {"this_property": ["r²SCAN single point with electric field gradients, 2 runs (22 atoms, spin-polarised): 47 s (324 k-points) and 78 s (864 k-points) on 16 vCPUs (Intel Xeon).", "r²SCAN single point (22 atoms, 324 k-points, spin-polarised): 68 s on 16 vCPUs (Intel Xeon).", "Together these used 51 vCPU-minutes."]}}